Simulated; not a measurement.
{"series": "TaCp(CO)* → Ta(CO)* + (Cp)* (Cp is cyclopentadienyl, C5H5), on the clean faces of conductors", "what_changes": "the face", "about": "These values are gathered from the members' own records, and the series may have further members that aren't given here. A pair of members is compared in the methods that have both. The methods disagree on it if two put it in opposite orders, each by more than any stated margin, and it's otherwise too close to tell if one is within that margin. Signs are counted likewise. A percentage is null where the mean size is within the margin. Agreement between methods doesn't show that they're right.", "quantities": [{"quantity": "the reaction's energy, in eV", "methods_and_checks": ["Plane-wave PAW DFT. rev-vdW-DF2 made the structures and vibrations, from starts that learned potentials proposed, and r²SCAN+rVV10, optB88-vdW and RPBE are single points on those structures. optB88-vdW is close kin to rev-vdW-DF2, so their agreement shows little, and RPBE has no dispersion, so it binds large fragments too weakly. A star marks what is adsorbed. Each fragment is alone in its cell on a clean face, where a film that grows is crowded and rough. Energies are electronic, with no zero-point energy unless they say so. Against 9 binding energies of H, O and small molecules on Ru, Rh and Ir, derived from measurements, the mean absolute error was 0.33 eV (29% of the mean size) in rev-vdW-DF2, 0.49 (43%) in r²SCAN+rVV10, 0.33 (29%) in optB88-vdW and 0.29 (25%) in RPBE. In rev-vdW-DF2, all of them were too strong. RPBE's error is mostly that of NH₃ and two alkanes, which it binds too weakly or not at all. In rev-vdW-DF2, 7 differences between them of over 0.2 eV (0.61 on average) were 25% off, and 100% had the right sign. So rev-vdW-DF2 missed our pass mark (0.2 eV and 25%, with differences under 50% off and 85% right in sign). Trends between faces are barely tested. No measured case had a halogen, a precursor or a large ligand, or was on Mo or a compound. In all 26 whole reactions that were checked against tabulated enthalpies (of metal halides, carbonyls and RuO₄), all four methods put the way from the gaseous precursor to the film too far uphill, by a mean 1.6 to 1.9 eV a molecule (47% to 57% of the mean size). Their spread doesn't show this error, and how it's shared among the steps is unknown."], "members": [{"member": "Al₃Ta(110)", "rev-vdW-DF2": 1.98, "r²SCAN+rVV10": 2.29, "optB88-vdW": 1.9, "RPBE": 1.84}, {"member": "TaSi₂(10-12)", "note": "TaCp(CO)* moves an atom of the slab by 0.97 Å, so it doesn't simply lie on the face as that was cut. Ta(CO)* moves an atom of the slab by 1.29 Å, so it doesn't simply lie on the face as that was cut.", "rev-vdW-DF2": 1.46, "r²SCAN+rVV10": 1.47, "optB88-vdW": 1.54, "RPBE": 1.27}, {"member": "ε-TaN(10-11)", "rev-vdW-DF2": 1.29, "r²SCAN+rVV10": 1.2, "optB88-vdW": 1.37, "RPBE": 1.99}], "agreement": {"margin": 0.05, "all methods but RPBE": {"on_each_member's_sign": {"agree": 3, "disagree": 0}, "on_each_pair's_order": {"agree": 3, "disagree": 0}}, "all methods": {"on_each_member's_sign": {"agree": 3, "disagree": 0}, "on_each_pair's_order": {"agree": 1, "disagree": 2}}, "r²SCAN+rVV10 against rev-vdW-DF2": {"on_each_member's_sign": {"agree": 3, "disagree": 0}, "on_each_pair's_order": {"agree": 3, "disagree": 0}, "mean_difference": 0.0767, "mean_absolute_difference_as_percent_of_the_mean_size": 8.7, "mean_absolute_difference_in_changes_between_members_as_percent_of_their_mean_size": 58.0}, "optB88-vdW against rev-vdW-DF2": {"on_each_member's_sign": {"agree": 3, "disagree": 0}, "on_each_pair's_order": {"agree": 3, "disagree": 0}, "mean_difference": 0.0267, "mean_absolute_difference_as_percent_of_the_mean_size": 5.1, "mean_absolute_difference_in_changes_between_members_as_percent_of_their_mean_size": 23.2}, "RPBE against rev-vdW-DF2": {"on_each_member's_sign": {"agree": 3, "disagree": 0}, "on_each_pair's_order": {"agree": 1, "disagree": 2}, "mean_difference": 0.123, "mean_absolute_difference_as_percent_of_the_mean_size": 21.8, "mean_absolute_difference_in_changes_between_members_as_percent_of_their_mean_size": 129.0}}}, {"quantity": "the barrier, as the rise from the reactants to the highest of them, the top and the products, in eV", "methods_and_checks": ["Plane-wave PAW DFT. rev-vdW-DF2 made the structures and vibrations, from starts that learned potentials proposed, and r²SCAN+rVV10, optB88-vdW and RPBE are single points on those structures. optB88-vdW is close kin to rev-vdW-DF2, so their agreement shows little, and RPBE has no dispersion, so it binds large fragments too weakly. A star marks what is adsorbed. Each fragment is alone in its cell on a clean face, where a film that grows is crowded and rough. Energies are electronic, with no zero-point energy unless they say so. Against 15 barriers of small molecules on Ru, Rh, Ir and NiAl, derived from measurements (three are those of functionals that match molecular beams, one of them RPBE), the mean absolute error was 0.41 eV (46% of the mean size) in rev-vdW-DF2, 0.50 (55%) in r²SCAN+rVV10, 0.35 (39%) in optB88-vdW and 0.16 (18%) in RPBE. On average rev-vdW-DF2 put the 7 from the gas 0.56 eV (77%) too low, the 5 splittings on the surface 0.29 eV (31%) too low and the 3 recombinations 0.28 eV (22%) too high. In rev-vdW-DF2, 29 differences between them of over 0.2 eV (0.87 on average) were 58% off, and 86% had the right sign. So rev-vdW-DF2 missed our pass mark (0.2 eV and 25%, with differences under 50% off and 85% right in sign). RPBE met it. Trends between faces are barely tested. No measured case had a halogen, a precursor or a large ligand, or was on Mo or a silicide. In all 26 whole reactions that were checked against tabulated enthalpies (of metal halides, carbonyls and RuO₄), all four methods put the way from the gaseous precursor to the film too far uphill, by a mean 1.6 to 1.9 eV a molecule (47% to 57% of the mean size). Their spread doesn't show this error, and how it's shared among the steps is unknown."], "members": [{"member": "Al₃Ta(110)", "note": "On the lowest proposed path DFT couldn't converge this step's saddle, so the barrier is only an estimate, which may be too high or too low.", "rev-vdW-DF2": 2.64, "r²SCAN+rVV10": 3.0, "optB88-vdW": 2.53, "RPBE": 2.53}, {"member": "TaSi₂(10-12)", "note": "TaCp(CO)* moves an atom of the slab by 0.97 Å, so it doesn't simply lie on the face as that was cut. Ta(CO)* moves an atom of the slab by 1.29 Å, so it doesn't simply lie on the face as that was cut. ", "rev-vdW-DF2": 2.74, "r²SCAN+rVV10": 2.95, "optB88-vdW": 2.7, "RPBE": 2.26}, {"member": "ε-TaN(10-11)", "note": "On the lowest proposed path DFT found no saddle, and its products relaxed straight back to the reactants. The path may rise further, so the barrier is a lower bound for it.", "rev-vdW-DF2": 1.53, "r²SCAN+rVV10": 1.59, "optB88-vdW": 1.52, "RPBE": 1.99}], "agreement": {"margin": 0.05, "all methods but RPBE": {"on_each_member's_sign": {"agree": 3, "disagree": 0}, "on_each_pair's_order": {"agree": 2, "disagree": 0, "too_close_to_tell": 1}}, "all methods": {"on_each_member's_sign": {"agree": 3, "disagree": 0}, "on_each_pair's_order": {"agree": 2, "disagree": 1}}, "r²SCAN+rVV10 against rev-vdW-DF2": {"on_each_member's_sign": {"agree": 3, "disagree": 0}, "on_each_pair's_order": {"agree": 2, "disagree": 0, "too_close_to_tell": 1}, "mean_difference": 0.21, "mean_absolute_difference_as_percent_of_the_mean_size": 9.1, "mean_absolute_difference_in_changes_between_members_as_percent_of_their_mean_size": 24.8}, "optB88-vdW against rev-vdW-DF2": {"on_each_member's_sign": {"agree": 3, "disagree": 0}, "on_each_pair's_order": {"agree": 3, "disagree": 0}, "mean_difference": -0.0533, "mean_absolute_difference_as_percent_of_the_mean_size": 2.3, "mean_absolute_difference_in_changes_between_members_as_percent_of_their_mean_size": 8.3}, "RPBE against rev-vdW-DF2": {"on_each_member's_sign": {"agree": 3, "disagree": 0}, "on_each_pair's_order": {"agree": 2, "disagree": 1}, "mean_difference": -0.0433, "mean_absolute_difference_as_percent_of_the_mean_size": 15.2, "mean_absolute_difference_in_changes_between_members_as_percent_of_their_mean_size": 77.7}}}]}